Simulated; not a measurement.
{"formula": "LaNi3Al9", "space_group": "R32", "property": "relaxed structure and formation energy", "method": {"name": "r²SCAN", "program": "dft", "known_error": "On alloys and other crystals with few anions or none in our tests, it missed measured formation enthalpies by 0.05 eV per atom and volumes by 1.5% on average. Its competing phases and elements may have used any of our builds. Put on one zero, their energies agreed within 0.13 meV per atom in nine of ten, but about one magnetic run in fifty ended in another state."}, "notes": ["A learned potential took the relaxation's first steps, and DFT finished it. No distortion of lower symmetry was looked for, except any that an order of spins or orbitals brings, so the crystal may be unstable against one.", "The hull is built from a list of measured and predicted phases of these elements, in the same method. Most of those were relaxed by a learned potential and then loosely by DFT, which in a few left the potential's cell as it was.", "In our tests the cohesive energies of 22 transition metals missed by 0.4 eV per atom on average, and a compound carries its elements' errors in proportion.", "The states at the Fermi level are averaged over about 0.1 eV.", "A label such as Al1 counts that element's sites, in the structure's order.", "The formation energy is relative to double hcp La, ferromagnetic fcc Ni and fcc Al.", "Our list of phases has no other structure of this formula, so none was compared."], "values": {"formation_energy_eV_per_atom": -0.514, "energy_above_hull_meV_per_atom": 14, "cohesive_energy_eV_per_atom": 4.38, "band_gap_eV": 0.0, "states_at_fermi_level_per_eV_per_atom": 0.21, "unenhanced_sommerfeld_coefficient_mJ_per_K2_per_mol_of_atoms": 0.49, "density_g_per_cm3": 4.32, "volume_Å3_per_atom": 16.5, "magnetic_order": "none", "dimensions_of_bonding": 3, "is_polar": false, "nearest_neighbours_Å": {"Ni–Al": 2.31, "La–Al": 3.04}, "neighbours": {"La": "11 Al (3 at 3.04, 6 at 3.16 and 2 at 3.21 Å) and 6 Ni at 3.34 Å", "Ni": "8 Al at 2.31 to 2.64 Å and 2 La at 3.34 Å", "Al1 and Al2": "3 Ni at 2.59 Å, 7 Al at 2.76 to 2.82 Å and 1 La at 3.21 Å", "Al3": "3 Ni at 2.64 Å and 7 Al (3 at 2.68, 1 at 2.82 and 3 at 2.83 Å)", "Al4": "2 Ni at 2.31 Å (179° apart) and 6 Al (2 at 2.81, 2 at 2.82 and 2 at 2.83 Å)", "Al5": "2 Ni at 2.51 Å, 6 Al (2 at 2.58 and 4 at 2.87 Å) and 2 La at 3.04 Å", "Al6": "3 Ni (2 at 2.46 and 1 at 2.48 Å), 5 Al at 2.68 to 2.87 Å and 2 La at 3.16 Å"}, "lowest_mixture_of_other_formulas": [{"formula": "LaNiAl6", "space_group": "P4/mmm", "share_of_atoms": 0.615, "formation_energy_eV_per_atom": -0.458, "structure_is_from": "Alexandria"}, {"formula": "Ni2Al3", "space_group": "P-3m1", "share_of_atoms": 0.385, "formation_energy_eV_per_atom": -0.64, "structure_is_from": "the Materials Project"}], "energy_above_that_mixture_meV_per_atom": 14}, "structure": {"cell": {"a": 7.328, "c": 27.677}, "sites": [["La", "6c", 0, 0, 0.1667], ["Ni", "18f", 0, 0.6613, 0.4169], ["Al", "6c", 0, 0, 0.0506], ["Al", "6c", 0, 0, 0.2828], ["Al", "6c", 0, 0, 0.3848], ["Al", "9d", 0.6658, 0, 0], ["Al", "9e", 0.797, 0, 0.5], ["Al", "18f", 0, 0.3257, 0.4287]], "relaxed_in": "r²SCAN", "before_relaxation": {"source": "a guess, made by putting other elements into another crystal's structure, and relaxing or resizing it with learned potentials", "space_group": "R32", "cell": {"a": 7.355, "c": 27.714}, "sites": [["La", "6c", 0, 0, 0.1666], ["Ni", "18f", 0.0002, 0.6621, 0.4169], ["Al", "6c", 0, 0, 0.0508], ["Al", "6c", 0, 0, 0.2826], ["Al", "6c", 0, 0, 0.3843], ["Al", "9d", 0.667, 0, 0], ["Al", "9e", 0.7972, 0, 0.5], ["Al", "18f", 0.0001, 0.325, 0.4286]]}}, "notes_on_the_results": {"notes": ["The relaxed crystal is itself among the listed phases, one built by analogy with a form of GdNi₃Al₉.", "No lower state came from starting with parallel spins."]}, "run_times": {"relaxation_and_ground_state": ["The learned potential PET-OMat, first guess at the structure, which DFT may not use (26 atoms): 14 s on 4 vCPUs (AMD EPYC).", "r²SCAN single point, 2 runs (26 atoms): 21 s (25 k-points, spin-polarised) and 22 s (108 k-points, light settings) on 4 vCPUs (AMD EPYC).", "r²SCAN single point, 3 runs (26 atoms): from 16 s (245 k-points) to 20 s (108 k-points, spin-polarised, light settings) on 16 vCPUs (AMD EPYC), summing to 55 s.", "r²SCAN relaxation, 2 runs (26 atoms, 4 steps): 13 s (108 k-points) and 27 s (245 k-points) on 16 vCPUs (AMD EPYC).", "r²SCAN single point with band energies (26 atoms, 128 k-points, bands at 90 k-points): 38 s on 16 vCPUs (AMD EPYC).", "Together these used 39 vCPU-minutes."]}}